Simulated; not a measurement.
{"formula": "Ba5Pu2O12", "space_group": "P-1", "property": "Bader charges", "method": {"name": "r²SCAN+U (U = 1 eV on Pu), with Bader's analysis of the density", "program": "our DFT code", "known_error": "In our tests on over 100 crystals, our DFT code's and VASP's mean charges of an element differed by 0.01 e in the median, and by about 0.3 e at most, in perchlorates, where our DFT code's match a calculation with all the electrons."}, "notes": ["Sites are numbered by element in the order of the structure's list, and are given only where an element's atoms differ by 0.05 e or more.", "A Bader charge is not an oxidation state: in a salt it's usually smaller, and in an alloy it also counts how the atoms share the space.", "Our own script averages the atoms' charges, and gives any maximum of the density on a bond between two like atoms of a non-metal or metalloid to those atoms.", "The values leave out spin–orbit coupling.", "The remaining notes are on the crystal's structure and ground state.", "With spin–orbit coupling a gap in r²SCAN+U is usually too narrow, so it needn't be nearer the real one than the gap without.", "r²SCAN+U can choose the wrong magnetic order, or give one to a crystal that really has none."], "caution": "The crystal's structure or ground state is in some doubt; see the notes after the results.", "values": {"mean_charges_e": {"Ba": 1.61, "Pu": 2.72, "O": -1.12}, "charges_of_unlike_sites_e": {"O1": -1.1, "O2": -1.17, "O3": -1.1, "O4": -1.09, "O5": -1.11, "O6": -1.16}, "mean_basin_volumes_Å3": {"Ba": 25.9, "Pu": 13.0, "O": 16.6}}, "structure": {"cell": {"a": 6.018, "b": 6.839, "c": 9.144, "alpha": 95.5, "beta": 91.75, "gamma": 103.33}, "sites": [["Ba", "1a", 0, 0, 0], ["Ba", "2i", 0.2201, 0.2289, 0.4937], ["Ba", "2i", 0.3237, 0.6802, 0.2136], ["Pu", "2i", 0.3134, 0.7797, 0.7282], ["O", "2i", 0.0076, 0.3768, 0.295], ["O", "2i", 0.2216, 0.053, 0.7602], ["O", "2i", 0.2924, 0.7501, 0.9409], ["O", "2i", 0.2997, 0.8135, 0.5145], ["O", "2i", 0.3591, 0.0692, 0.2429], ["O", "2i", 0.4334, 0.5282, 0.6754]], "relaxed_in": "r²SCAN+U (U = 1 eV on Pu)", "starting_structure": "a calculated one from the Alexandria database"}, "ground_state": {"method": "r²SCAN+U", "program": "our DFT code", "energy_above_hull_meV_per_atom": 87, "magnetic_order": "antiferromagnetic", "kind_of_order_is_decided_in_this_method": false}, "notes_on_the_results": {"notes": ["The basins leave out 3% of the cell, where the density is under 0.001 electrons per bohr³.", "The remaining notes are on the crystal's structure and ground state.", "The ground state's moments on plutonium are the spins alone, without the orbital moments that spin–orbit coupling brings. The real moments on plutonium, and their order, may be quite different, or they may vanish.", "The magnetic order is undecided, since the lowest states are too close to rank with confidence.", "The gap depends on the order: in r²SCAN+U and on the same k-points, another state, with a net moment of 2.0 μB per formula unit, has a gap that is 0.06 eV narrower.", "The ground state's band edges weren't searched for again with spin–orbit coupling, so its gap with that may be too wide."]}, "run_times": {"this_property": ["Our DFT code, r²SCAN+U single point with Bader charges (38 atoms, 60 k-points, spin-polarised): 4.0 min on 16 vCPUs (Intel Xeon)."]}}